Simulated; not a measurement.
{"property": "binding energies and charge levels of a defect pair", "host": "3C-SiC", "formula": "SiC", "space_group": "F-43m", "defect": "B on a site of C next to an interstitial H", "symbol": "B_C–H_i", "method": "The defects' values and the gaps are calculated by DFT, and not measured. The main ones are the hybrid HSE06's, with r²SCAN's beside them where those were obtained. The program is the DFT code, a plane-wave PAW code, at 420 eV, with one mean-value k-point in each supercell. In every functional the cell is held at r²SCAN's lattice, and the host's sites and the distances between them are r²SCAN's. At each charge r²SCAN relaxed many starts in the small cell (sites, bonds made or broken, spins and random moves), and the best of those in the main cell. HSE06 then relaxed the best few at the charges that might be stable, with further starts where a carrier might settle on one atom. In the main cell the lowest states' energies add r²SCAN's change from that k-point to a 2×2×2 mesh. Charged cells have Kumagai and Oba's correction (Phys. Rev. B 89, 195205), by our own code, with the static permittivity. Band edges are the perfect crystal's in the same functional, a hybrid's from a coarse mesh plus r²SCAN's change to a fine one, and they aren't shifted to the measured gap. As a check of the size, r²SCAN's lowest structures were relaxed again in the large cell. There is no spin–orbit coupling, dispersion term or vibrational energy. Each run's spin is collinear and fixed. Open shells with no net spin were tried only on dangling bonds in a covalent crystal, or where some moments had turned over by themselves. Holes on separate anions were mostly tried only with parallel spins, so their net spin is undecided.", "known_error": "Against 60 measured levels of pairs, most of them in Si and none a deep one in an oxide, this method's HSE06 missed by 0.09 eV on average and by at most 0.42, so close levels or spins may be in the wrong order, and 14 of the 60 came out metastable or at or beyond a band's edge. Against 18 measured binding energies HSE06 missed by 0.21 eV on average and by at most 0.74, nearly always binding too strongly. Other functionals' values weren't checked against measurements. Levels in wide-gap oxides and nitrides are probably less sure, since they move with the share of exact exchange. The large cell moved about 95% of r²SCAN's levels and bindings by 0.09 eV or less, though it tends to move a layered host's further. Searching 61 defects again, with three times the random moves, found a lower state in HSE06 for 5 of them, by 0.2 to 0.5 eV, and at 7 of 183 stable charges.", "definitions": "The two parts are nearest neighbours of their kinds of site, and an interstitial lies beside its partner or on an atom beside it. A binding energy is the separate parts' energy less the pair's, so it's positive where they attract. At a fixed charge the parts share it in the cheapest way that their counted states allow, which may leave a hole (h⁺) or an electron (e⁻) to the crystal. At a given Fermi level each has its own stable charge, and electrons come and go at that level. A neutral defect is the lowest of its neutral state and its charged ones with their carriers given to the crystal, at the band's edge or self-trapped. Each charge has the lowest sites, shape and spin that were found for it, so a level may join states on unlike sites. Levels are thermodynamic. Stable charges, structures and unlabelled values are HSE06's. A level at or just beyond an edge is of a localised state, and may lie inside the real gap, above all where HSE06's is too narrow. Another functional's values are for the same charges, from its own valence band, and may lie outside its own gap. They're left out where no such state was obtained in it, or its lowest isn't counted. A state isn't counted if a carrier has over 30% of its weight spread on the far half of the atoms, so shallow, hydrogen-like levels are missing, and such a donor or acceptor shows as charged across the gap. Nor is one in which the host breaks down at an extreme charge, by joining its anions with more holes than the parts bring or by further atoms leaving their sites, though most that have a milder charge's shape do count, as do most pairs with v_O at +2. Such states weren't searched in full. A state's energy is its cell's less the perfect cell's, with its electrons exchanged at the valence band's top and no reservoir for its atoms. Its nearest atoms are in Å from its middle. An atom's moment is the spin in its share of the cell, which can be a neighbour's dangling bond's. A small v is a vacancy.", "notes_with_values_in_HSE06_unless_they_name_another_method": [], "band_gap_eV": {"HSE06": 2.23, "r2SCAN": 1.71}, "binding_energies": {"at_fixed_charge": [{"reaction": "B_C(0) + H_i(+1) → B_C–H_i(+1)", "binding_eV": {"HSE06": 1.03, "r2SCAN": 1.18, "r2SCAN_in_the_large_cell": 1.22}}, {"reaction": "B_C(-1) + H_i(+1) → B_C–H_i(0)", "binding_eV": {"HSE06": 1.68, "r2SCAN": 1.71, "r2SCAN_in_the_large_cell": 1.72}}], "by_fermi_level_in_HSE06": [{"fermi_level": "the valence band's top", "reaction": "B_C(+1) + H_i(+1) + e⁻ → B_C–H_i(+1)", "binding_eV": {"HSE06": 0.86}}, {"fermi_level": "mid-gap", "reaction": "B_C(-1) + H_i(+1) → B_C–H_i(0)", "binding_eV": {"HSE06": 1.68}}, {"fermi_level": "the conduction band's bottom", "reaction": "B_C(-1) + H_i(-1) → B_C–H_i(0) + 2 e⁻", "binding_eV": {"HSE06": 0.71}}], "between_neutral_defects_in_HSE06": {"binding_eV": {"HSE06": 3.24}, "with_their_carriers_in_the_crystal": ["H_i(+1)"]}}, "stable_charges_in_HSE06": [1, 0], "charge_transition_levels": [{"transition": "(+1/0)", "above_valence_band_eV": {"HSE06": 0.01, "r2SCAN": -0.12, "r2SCAN_in_the_large_cell": -0.06}, "below_conduction_band_in_HSE06_eV": 2.21}], "parts_alone": {"B_C": {"stable_charges_in_HSE06": [1, 0, -1], "charge_transition_levels": [{"transition": "(+1/0)", "above_valence_band_eV": {"HSE06": 0.17, "r2SCAN": -0.01, "r2SCAN_in_the_large_cell": 0.03}, "below_conduction_band_in_HSE06_eV": 2.06}, {"transition": "(0/-1)", "above_valence_band_eV": {"HSE06": 0.67, "r2SCAN": 0.41, "r2SCAN_in_the_large_cell": 0.43}, "below_conduction_band_in_HSE06_eV": 1.56}]}, "H_i": {"stable_charges_in_HSE06": [1, -1], "charge_transition_levels": [{"transition": "(+1/-1)", "above_valence_band_eV": {"HSE06": 1.74, "r2SCAN": 1.29, "r2SCAN_in_the_large_cell": 1.29}, "below_conduction_band_in_HSE06_eV": 0.49}], "levels_of_metastable_charges_between": [{"transition": "(0/-1)", "above_valence_band_eV": {"HSE06": 1.11, "r2SCAN": 0.77}, "below_conduction_band_in_HSE06_eV": 1.12}]}}, "states": [{"method": "HSE06, with r²SCAN's change to the finer mesh in its energy", "charge": 2, "stable_for_fermi_levels_eV": null, "net_spin_μB": 0, "structure": "One B lies on a 4-fold site of C, with 1 H at 1.18 Å and 4 Si at 2.02 to 2.03 Å. One H lies between the sites, with 1 B at 1.18 Å and 2 Si at 1.73 Å. Those two atoms are 1.18 Å apart.", "energy_eV": {"HSE06": 81.712}, "of_which_Kumagai_Oba_correction_eV": 0.492}, {"method": "HSE06, with r²SCAN's change to the finer mesh in its energy", "charge": 1, "stable_for_fermi_levels_eV": [0.0, 0.01], "net_spin_μB": 1, "structure": "One H lies between the sites, with 1 B at 1.18 Å and 2 Si at 1.72 Å. One B lies on a 4-fold site of C, with 1 H at 1.18 Å and 4 Si at 2.01 to 2.04 Å. Those two atoms are 1.18 Å apart. Its largest moments, in μB, are 0.25 on B.", "energy_eV": {"HSE06": 81.339}, "of_which_Kumagai_Oba_correction_eV": 0.143, "nearest_atoms": ["H 0.59 0.00 0.00", "B -0.59 0.00 0.00", "Si 0.50 -1.22 1.21", "Si 0.50 1.21 -1.22", "Si -1.78 -1.15 -1.15", "Si -1.78 1.15 1.14", "C 1.56 -0.02 2.21", "C 1.56 2.21 -0.02", "C 1.56 -2.21 0.01", "C 1.56 0.01 -2.21", "Si 2.63 1.09 1.09", "Si 2.63 -1.09 -1.09"]}, {"method": "HSE06, with r²SCAN's change to the finer mesh in its energy", "charge": 0, "stable_for_fermi_levels_eV": [0.01, 2.23], "net_spin_μB": 0, "structure": "One B lies on a 4-fold site of C, with 1 H at 1.19 Å and 4 Si at 1.95 to 2.03 Å. One H lies between the sites, with 1 B at 1.19 Å and 2 Si at 1.70 Å. Those two atoms are 1.19 Å apart.", "energy_eV": {"HSE06": 81.352}, "of_which_Kumagai_Oba_correction_eV": 0, "nearest_atoms": ["B -0.59 0.00 0.01", "H 0.59 0.00 -0.01", "Si 0.52 1.20 -1.19", "Si 0.52 -1.19 1.20", "Si -1.68 1.14 1.14", "Si -1.69 -1.13 -1.13", "C 1.59 0.02 -2.20", "C 1.59 -2.20 0.02", "C 1.59 2.21 -0.01", "C 1.59 -0.01 2.21", "Si 2.66 -1.08 -1.08", "Si 2.66 1.09 1.09"]}], "search": {"charges_tried": [-2, -1, 0, 1, 2, 3, 4], "r2SCAN_relaxations_in_the_small_cell": 364, "r2SCAN_relaxations_in_the_main_cell": 30, "HSE06_relaxations": 6}, "host_crystal": {"lattice": "relaxed in r²SCAN", "primitive_cell_Å": ["2.1781 -2.1781 0.0000", "-2.1781 0.0000 -2.1781", "2.1781 2.1781 0.0000"], "atoms_Å": ["Si 0.0000 0.0000 0.0000", "C 1.0891 -1.0891 -1.0891"], "static_permittivity_in_r2SCAN_xx_yy_zz": [9.8, 9.8, 9.8], "supercells": {"small": {"atoms": 90, "nearest_image_Å": 10.2}, "main": {"atoms": 216, "nearest_image_Å": 13.1, "matrix": [[-3, 0, 3], [-3, 0, -3], [-3, -6, -3]], "k_point": [0.23, -0.23, -0.25]}, "large": {"atoms": 512, "nearest_image_Å": 17.4}}}, "run_times": ["search of many r²SCAN relaxations, four at a time, in the small cell, 11 runs (90 to 91 atoms): 480 to 1,039 s each on 16 vCPUs (AMD EPYC).", "r²SCAN relaxation, in the main cell, 31 runs: 47 to 265 s each on 8 vCPUs (AMD EPYC).", "HSE06 band edges, in the primitive cell (2 atoms): 6 s on 32 vCPUs (AMD EPYC).", "r²SCAN band edges, in the primitive cell, 2 runs (2 atoms): 4 to 17 s each on 32 vCPUs (AMD EPYC).", "HSE06 relaxation, in the main cell, 7 runs: 5 to 19 s each on one H100.", "r²SCAN single point, in the main cell on 2×2×2 k-points, 15 runs: 56 to 279 s each on 16 vCPUs (AMD EPYC, Intel Xeon).", "r²SCAN single point, in the main cell, 5 runs: 53 to 73 s each on 8 vCPUs (AMD EPYC, Intel Xeon).", "r²SCAN relaxation, in the large cell, 3 runs: 6 to 9 s each on one H100."]}